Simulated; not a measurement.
{"formula": "Am5Ru2O12", "space_group": "C2/m", "property": "magnetic ground state among collinear orders", "method": {"name": "r²SCAN", "program": "dft", "known_error": "On compounds of Ce, Yb and the actinides in our tests, it told rightly whether a magnet has a net moment or is an antiferromagnet in 29 of 41, and gave moments to 30 of 43 that have no magnetic order."}, "notes": ["The moments are spins alone, and a site's is that within a sphere whose radius is about 0.4 of its atom's shortest bond. That holds only a third to three quarters of a 4d or 5d ion's spin.", "A label such as Am1 counts that element's sites, in the structure's order.", "The values with spin–orbit coupling rest on a further run, with no atom moved and the spins started along c. All the others leave it out.", "The polarisation is averaged over about 0.1 eV.", "Nearly all the compounds of Am from which the hull is built are copies of like elements' compounds, so a missing competing phase is likelier than usual.", "A partly filled 5f shell has several states in r²SCAN, and a calculation can end in one that is up to 0.1 eV per atom above the lowest, with another gap and another ranking of the magnetic orders. In our tests against measurement, r²SCAN bound trivalent americium too weakly, by about 0.8 eV for each Am atom, and tetravalent by 0.4. So it can make americium divalent where it really isn't.", "The moments on americium are the spins alone, without the orbital moment. In trivalent americium, the usual kind, the orbital moment cancels the spin, so americium may really have no moment.", "Without a U, r²SCAN can turn an insulating oxide or halide with moments into a metal.", "The magnetic orders were compared without spin–orbit coupling, which is strong on Ru, and can change which is lowest.", "r²SCAN can give a metal moments that are too large, or that the real one lacks, and can choose the wrong order."], "caution": "Some of these results are doubtful; see the notes after them.", "structure": {"cell": {"a": 12.651, "b": 5.81, "c": 7.493, "beta": 107.37}, "sites": [["Am", "2a", 0, 0, 0], ["Am", "4i", 0.3101, 0, 0.149], ["Am", "4i", 0.3133, 0, 0.6636], ["Ru", "4h", 0, 0.2352, 0.5], ["O", "4i", -0.0009, 0, 0.6909], ["O", "4i", 0.4995, 0, 0.3191], ["O", "8j", 0.1529, 0.25, 0.074], ["O", "8j", 0.1648, 0.2585, 0.5844]], "relaxed_in": "r²SCAN", "starting_structure": "a guess, made by putting other elements into another crystal's structure, with its cell estimated from like compounds, by learned potentials and a fit to DFT's volumes"}, "values": {"magnetic_order": "ferrimagnetic", "kind_of_order_is_decided_in_this_method": true, "net_moment_μB_per_formula_unit": 25.0, "magnetisation_T": 1.11, "site_moments_μB": {"Am1": 5.24, "Am2": 5.28, "Am3": 5.27, "Ru": -1.05, "O1": -0.18, "O2": -0.09, "O3": -0.1, "O4": -0.14}, "spin_polarisation_at_fermi_level_percent": 100, "whole_band_gap_of_the_insulating_spin_eV": 2.17, "with_spin_orbit": {"sizes_of_spin_moments_μB": {"Am": 5.06, "Ru": 1.0, "O": 0.12}, "net_spin_moment_μB_per_formula_unit": 24.2}, "without_it_on_the_same_k_points": {"sizes_of_spin_moments_μB": {"Am": 5.27, "Ru": 1.05, "O": 0.12}, "net_spin_moment_μB_per_formula_unit": 25.0}, "list_of_orders": [{"order": "the ground state's order (spins opposed in none of the Ru–Ru pairs at 3.08 Å, all of the Am3–Ru pairs at 3.34 Å, all of the Am2–Ru pairs at 3.36 Å, none of the Am2–Am2 pairs at 3.70 Å, none of the Am1–Am2 pairs at 3.74 Å, all of the Am1–Ru pairs at 3.99 Å, all of the Am3–Ru pairs at 4.02 Å and none of the Am2–Am3 pairs at 4.55 Å)", "energy_meV_per_magnetic_atom": 0}, {"order": "spins opposed in none of the Ru–Ru pairs at 3.08 Å, all of the Am3–Ru pairs at 3.34 Å, half of the Am2–Ru pairs at 3.36 Å, all of the Am2–Am2 pairs at 3.70 Å, half of the Am1–Am2 pairs at 3.74 Å, all of the Am1–Ru pairs at 3.99 Å, all of the Am3–Ru pairs at 4.02 Å and half of the Am2–Am3 pairs at 4.55 Å", "energy_meV_per_magnetic_atom": 26}, {"order": "spins opposed in none of the Ru–Ru pairs at 3.08 Å, all of the Am3–Ru pairs at 3.34 Å, all of the Am2–Ru pairs at 3.36 Å, all of the Am2–Am2 pairs at 3.70 Å, all of the Am1–Am2 pairs at 3.74 Å, all of the Am1–Ru pairs at 3.99 Å, none of the Am3–Ru pairs at 4.02 Å and none of the Am2–Am3 pairs at 4.55 Å", "energy_meV_per_magnetic_atom": 28}, {"order": "spins opposed in all of the Ru–Ru pairs at 3.08 Å, half of the Am3–Ru pairs at 3.34 Å, half of the Am2–Ru pairs at 3.36 Å, half of the Am2–Am2 pairs at 3.70 Å, none of the Am1–Am2 pairs at 3.74 Å, all of the Am1–Ru pairs at 3.99 Å, all of the Am3–Ru pairs at 4.02 Å and all of the Am2–Am3 pairs at 4.55 Å", "energy_meV_per_magnetic_atom": 35}]}, "ground_state": {"method": "r²SCAN", "program": "dft", "energy_above_hull_meV_per_atom": 17}, "notes_on_the_results": {"notes": ["By their coarse meshes of k-points, the list's energies can be several meV off.", "Spins are parallel out to 3.08 Å, and opposed in all of the Am3–Ru pairs at 3.34 Å and in all of the Am2–Ru pairs at 3.36 Å. The pairs that O bridges at over 140° are Am–O–Am at 4.55 Å (152°), all parallel.", "This is the lowest state found from 46 collinear starts. The list's distances and energies, per Am or Ru atom, are from rougher runs with fewer k-points, on the structure relaxed from parallel spins. Some spins of a parallel start turned over by themselves, so there is no relaxed parallel state to compare with. The list leaves out further states, from +28 up.", "It is a half-metal, with its gap in the minority spin. r²SCAN puts the filled 5f levels of americium too high and the empty ones too low, which can close a gap, and then makes its magnetic order and spin polarisation unreliable.", "Spin–orbit coupling takes the ground state's density of states at the Fermi level from 0.52 to 0.69 per eV per atom. So large a change may come from a sharp peak, and is then unreliable."]}}